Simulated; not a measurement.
{"formula": "Hg2MoO4", "space_group": "C2/c", "property": "band gap under pressure", "method": {"name": "r²SCAN+rVV10, from cells of slightly less and more volume with the shape and atoms relaxed, at 0 K", "program": "dft", "known_error": "In our tests of r²SCAN on nine mostly stiff crystals without moments, the gap's dE/d ln V was on average 1.0 eV from the measured one and its dE/dP 7 meV per GPa, though a soft crystal's error per GPa can be many times that."}, "notes": ["The slopes leave out spin–orbit coupling, which can change them.", "The remaining notes are on the crystal's structure and ground state.", "The gap in r²SCAN+rVV10 is typically 20 to 30% too narrow, by our tests."], "values": {"gap_slope_with_pressure_meV_per_GPa": -98.6, "gap_slope_with_log_volume_eV": 5.21, "least_direct_gap_slope_with_log_volume_eV": 5.87, "hydrostatic_bulk_modulus_GPa": 52.8}, "structure": {"cell": {"a": 8.694, "b": 11.555, "c": 4.885, "beta": 114.48}, "sites": [["Hg", "8f", 0.1403, 0.1075, 0.4822], ["Mo", "4e", 0, 0.6016, 0.25], ["O", "8f", 0.1345, 0.451, 0.1444], ["O", "8f", 0.1433, 0.305, 0.6983]], "relaxed_in": "r²SCAN+rVV10", "starting_structure": "a calculated one from the Materials Project"}, "ground_state": {"method": "r²SCAN+rVV10", "program": "dft", "energy_above_hull_meV_per_atom": 0, "band_gap_eV": 1.9, "band_gap_with_spin_orbit_eV": 1.88, "magnetic_order": "none"}, "notes_on_the_results": {"notes": ["With 2% less and more volume (steps of 0.02 in ln V), and the shape and atoms relaxed, the pressure changes by +1.12 and −0.99 GPa, which is a bulk modulus of 52.8 GPa. Each 1% of volume changes a by 0.35%, b by 0.63% and c by 0.22%, and the angles too.", "The r²SCAN+rVV10 gap changes by −113 meV when squeezed and by +96 meV when stretched, so dE/d ln V is 5.21 eV and dE/dP is −98.6 meV per GPa.", "The least direct gap changes by −119 meV when squeezed and by +116 meV when stretched, so its dE/d ln V is 5.87 eV and its dE/dP is −111.3 meV per GPa."]}, "run_times": {"this_property": ["r²SCAN+rVV10 relaxation in a fixed cell, 7 runs (14 atoms, 200 k-points): from 12 s (1 step) to 37 s (6 steps) on 16 vCPUs (AMD EPYC), summing to 3.0 min.", "r²SCAN+rVV10 single point with band energies, 3 runs (14 atoms, 45 k-points): from 8 s (bands at 55 k-points) to 12 s (bands at 65 k-points) on 16 vCPUs (AMD EPYC), summing to 29 s.", "Together these used 56 vCPU-minutes."]}}